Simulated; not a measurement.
{"formula": "In5GaS8", "space_group": "I-4", "property": "phonon spectrum", "method": {"name": "harmonic phonons by finite displacements in r²SCAN", "program": "The DFT code for the forces and phonopy 4.13 for the dynamical matrices, with our own scripts for the force constants, their interpolation and the sums", "known_error": "In our tests on crystals that r²SCAN makes metals without moments, the entropy at 298 K was typically 2% from the measured one and at worst 13% too low (13 crystals), the highest optical frequency at Γ, without any longitudinal shift, typically 4% and at worst 14% (14), and the zone's boundary wasn't tested. Those tests had phonopy's usual interpolation, and not this one, which hasn't been tested against measurement. It's least sure for the softest sound waves, which it can make too stiff or too soft, and so for the displacements, above all in layers, chains or molecules."}, "notes": ["The force constants are from frozen waves at 4 distinct wavevectors, on a superlattice that is at least 15 Å across. The softest waves were calculated again with more k-points.", "The electrons are smeared by 0.15 eV, which weakens any anomaly that comes from the Fermi surface.", "The sums over the modes are given whether or not the crystal survives to each temperature, and leave out anharmonicity, thermal expansion and the electrons' part.", "The k-points can move a metal's low modes far: in our tests a denser mesh raised one by half in one metal, and made a large imaginary one real in another.", "An instability that the Fermi surface causes between the calculated wavevectors could be missed, as could a weak one to a uniform strain.", "The Debye temperature is that of a Debye spectrum with the same mean frequency, and can lie far from the usual one, which rests on the sound waves.", "Wavevectors q are in the reciprocal axes of the conventional cell."], "structure": {"cell": {"a": 9.111, "c": 7.907}, "sites": [["In", "2a", 0, 0, 0], ["In", "8g", 0.2174, 0.2499, 0.6202], ["Ga", "2c", 0, 0.5, 0.25], ["S", "8g", 0.0353, 0.2663, 0.3601], ["S", "8g", 0.0384, 0.249, 0.8804]], "relaxed_in": "r²SCAN", "starting_structure": "a calculated one from the Alexandria database"}, "values": {"has_imaginary_modes": false, "highest_frequency_cm-1": 329, "optical_frequencies_at_gamma_cm-1": [26, 53, 55, 59, 59, 60, 80, 80, 85, 99, 103, 103, 128, 133, 133, 134, 147, 156, 156, 171, 180, 186, 186, 215, 229, 229, 239, 243, 252, 252, 263, 265, 265, 301, 304, 312, 312, 319, 319], "frequencies_at_zone_boundary_cm-1": {"q = (1/2, 0, 1/2)": [24, 36, 42, 51, 58, 63, 68, 72, 73, 78, 84, 85, 96, 100, 110, 118, 125, 126, 129, 140, 142, 155, 168, 169, 172, 185, 206, 215, 222, 229, 239, 246, 258, 262, 263, 272, 296, 301, 312, 316, 320, 323], "q = (1/2, 1/2, 0)": [30, 34, 39, 44, 56, 59, 63, 67, 69, 72, 90, 97, 102, 105, 109, 113, 120, 121, 130, 132, 142, 144, 169, 172, 186, 187, 216, 218, 225, 226, 233, 234, 261, 267, 268, 271, 296, 298, 304, 311, 323, 329], "q = (0, 0, 1)": [38, 38, 46, 46, 50, 59, 68, 71, 76, 76, 92, 92, 102, 104, 104, 108, 117, 118, 118, 118, 140, 144, 157, 157, 175, 179, 202, 213, 224, 224, 249, 253, 253, 259, 280, 283, 291, 294, 312, 312, 319, 319]}, "dispersion_cm-1": {"(ζ, 0, 0)": {"ζ = 0": [0, 0, 0, 26, 53, 55, 59, 59, 60, 80, 80, 85, 99, 103, 103, 128, 133, 133, 134, 147, 156, 156, 171, 180, 186, 186, 215, 229, 229, 239, 243, 252, 252, 263, 265, 265, 301, 304, 312, 312, 319, 319], "ζ = 1/2*": [31, 33, 46, 51, 53, 54, 58, 66, 75, 76, 78, 91, 100, 107, 110, 118, 121, 125, 132, 134, 140, 156, 158, 172, 182, 187, 208, 221, 225, 230, 234, 249, 257, 264, 267, 270, 294, 297, 312, 316, 319, 322], "ζ = 1": [38, 38, 46, 46, 50, 59, 68, 71, 76, 76, 92, 92, 102, 104, 104, 108, 117, 118, 118, 118, 140, 144, 157, 157, 175, 179, 202, 213, 224, 224, 249, 253, 253, 259, 280, 283, 291, 294, 312, 312, 319, 319]}, "(ζ, ζ, 0)": {"ζ = 0": [0, 0, 0, 26, 53, 55, 59, 59, 60, 80, 80, 85, 99, 103, 103, 128, 133, 133, 134, 147, 156, 156, 171, 180, 186, 186, 215, 229, 229, 239, 243, 252, 252, 263, 265, 265, 301, 304, 312, 312, 319, 319], "ζ = 1/4*": [21, 23, 32, 49, 52, 55, 59, 61, 65, 72, 79, 88, 101, 107, 109, 121, 124, 130, 138, 141, 147, 156, 162, 177, 186, 189, 215, 222, 225, 232, 239, 243, 256, 261, 268, 270, 297, 301, 308, 315, 319, 324], "ζ = 1/2": [30, 34, 39, 44, 56, 59, 63, 67, 69, 72, 90, 97, 102, 105, 109, 113, 120, 121, 130, 132, 142, 144, 169, 172, 186, 187, 216, 218, 225, 226, 233, 234, 261, 267, 268, 271, 296, 298, 304, 311, 323, 329]}, "(0, 0, ζ)": {"ζ = 0": [0, 0, 0, 26, 53, 55, 59, 59, 60, 80, 80, 85, 99, 103, 103, 128, 133, 133, 134, 147, 156, 156, 171, 180, 186, 186, 215, 229, 229, 239, 243, 252, 252, 263, 265, 265, 301, 304, 312, 312, 319, 319], "ζ = 1/2*": [34, 35, 35, 57, 57, 59, 63, 66, 74, 79, 79, 99, 103, 103, 110, 121, 123, 123, 132, 146, 146, 146, 156, 171, 171, 177, 209, 216, 228, 228, 245, 256, 256, 258, 260, 269, 300, 305, 312, 312, 320, 320], "ζ = 1": [38, 38, 46, 46, 50, 59, 68, 71, 76, 76, 92, 92, 102, 104, 104, 108, 117, 118, 118, 118, 140, 144, 157, 157, 175, 179, 202, 213, 224, 224, 249, 253, 253, 259, 280, 283, 291, 294, 312, 312, 319, 319]}}, "density_of_states": {"bin_width_cm-1": 20, "percent_of_modes": [0, 5, 9, 10, 7, 8, 10, 5, 6, 3, 4, 8, 5, 7, 3, 8, 3]}, "mean_frequency_cm-1": 165, "mean_frequency_by_element_cm-1": {"In": 102, "Ga": 162, "S": 206}, "debye_temperature_of_the_mean_frequency_K": 317, "widest_gap_cm-1": 11, "branch_groups": [{"branches": 26, "range_cm-1": [0, 190], "kinetic_energy_percent": {"In": 53, "S": 40}}, {"branches": 10, "range_cm-1": [201, 283], "kinetic_energy_percent": {"S": 87}}, {"branches": 6, "range_cm-1": [291, 329], "kinetic_energy_percent": {"S": 83}}], "zero_point_energy_meV_per_atom": 30.8, "vibrational_free_energy_meV_per_atom": {"50 K": 30, "100 K": 25, "200 K": 3, "298 K": -29, "600 K": -172, "1000 K": -420}, "vibrational_entropy_J_per_K_mol_atoms": {"50 K": 5.5, "100 K": 13.9, "200 K": 27.1, "298 K": 36.2, "600 K": 53.0, "1000 K": 65.6}, "isochoric_heat_capacity_J_per_K_mol_atoms": {"50 K": 8.6, "100 K": 15.9, "200 K": 21.7, "298 K": 23.3, "600 K": 24.5, "1000 K": 24.8}, "isochoric_specific_heat_at_298_K_J_per_g_K": 0.363, "mean_on_site_force_constant_N_per_m": {"In": 98, "Ga": 148, "S": 92}, "rms_displacement_along_one_axis_at_298_K_Å": {"In": 0.131, "Ga": 0.123, "S": 0.126}, "rms_displacement_along_one_axis_at_0_K_Å": {"In": 0.045, "Ga": 0.048, "S": 0.058}, "rms_displacement_by_axis_at_298_K_Å": {"In": {"c": 0.152, "perpendicular to c": 0.119}, "Ga": {"c": 0.149, "perpendicular to c": 0.108}, "S": {"c": 0.137, "perpendicular to c": 0.12}}}, "ground_state": {"method": "r²SCAN", "program": "dft", "energy_above_hull_meV_per_atom": 112, "magnetic_order": "none"}, "notes_on_the_results": {"notes": ["For the interpolation, each force constant is shared among its pair's periodic images, with weights that fall as the seventh power of their distance, and the shares are then adjusted to meet Born and Huang's conditions of rotational invariance and zero stress. That leaves the modes at the superlattice's own wavevectors as they were calculated.", "The zone's boundary is listed only where a wave doubles the cell. The softest mode there has 83% of its kinetic energy on In and 13% on S. In moves furthest.", "The dispersion's lines are in the reciprocal axes of the conventional cell, and run from Γ up to the wave that doubles the primitive cell. A point with * is interpolated, which is least sure for the lowest branches, and can make a real mode imaginary, or an imaginary one real.", "The remaining notes are on the crystal's structure and ground state.", "The ground state's Fermi level lies about 2.0 eV above a gap of about 0.4 eV, with 2 electrons between them for every 14 atoms."]}, "run_times": {"this_property": ["r²SCAN single point (14 atoms, 128 k-points): 37 s on 4 vCPUs (Intel Xeon).", "r²SCAN single point, 140 runs: from 9 s (14 atoms, 128 k-points) to 2.4 min (28 atoms, 128 k-points) on 16 vCPUs, summing to 2.1 h.", "phonopy, phonon spectrum and thermal properties from given force constants (14 atoms): 2 s on 4 vCPUs (AMD EPYC).", "phonopy, phonon spectrum and thermal properties from given force constants (14 atoms): 4 s on 1 vCPU (Intel Xeon).", "phonopy, phonon density of states from given force constants (14 atoms): 2 s on 1 vCPU (Intel Xeon).", "phonopy, phonon dispersion from given force constants (14 atoms): 1 s on 1 vCPU (Intel Xeon).", "Together these used 34 vCPU-hours."]}}